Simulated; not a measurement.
{"layers_of": "CH3C", "formula": "C2H3", "series": "Only the coverage changes.", "face": "NiSi(010)", "about": "Part of a network of reactions for the thermal atomic layer deposition of NiSi on itself. The slab was cut from the crystal at rev-vdW-DF2's lattice (a = 5.156, b = 3.364, c = 5.600 Å), and is 6.7 Å thick, with its lowest 40% of atoms held and Ni and Si outermost. In rev-vdW-DF2 its surface energy is 16% above that of the lowest face that was tried, (111), at chemical potentials midway between those of the film's equilibria with its two neighbouring solids. In rev-vdW-DF2's tests of this slab with Cl, CO and an adatom, a finer k-mesh than the energies' moved an energy of adsorption by up to 0.01 eV (0.9%), a wider cell (where the site was the same) by 0.05 eV (3.9%), and more held layers by 0.03 eV (2.3%), where the percentages are of those energies' mean size. Large adsorbates in the wide cell also shift the top atoms sideways, by up to 0.5 Å, which those tests don't cover. ", "method": "Plane-wave PAW DFT in our DFT code. rev-vdW-DF2 made the structures and vibrations, from starts that learned potentials proposed, and r²SCAN+rVV10, optB88-vdW and RPBE are single points on those structures. optB88-vdW is close kin to rev-vdW-DF2, so their agreement shows little. RPBE has no dispersion, so it binds large fragments too weakly, to the slab and to each other. A star marks what is adsorbed. Energies are electronic, with no zero-point energy unless they say so. PET-MAD ran with D3 dispersion. The slab is Ni40Si40, with its lowest 32 atoms held, in a cell of 1.16 nm² by 22.5 Å, with a dipole correction. Its k-mesh is 2×2 shifted for structures and 3×3 shifted for energies, which are extrapolated from a Gaussian smearing of 0.2 eV. Each energy had a search for lower electronic states. rev-vdW-DF2's also tested for a magnet, and the other methods have spin only where it found one. Each layer is the lowest that was found with every copy whole and touching the slab, and with no atom of the slab over about 1.8 Å from its site. It has to repeat with the cell, so an order that doesn't fit is missed. Copies may not come within bonding distance, of about 1.25 single bonds, except by metal, Si or B atoms, or as bare P. Nothing here tests a layer against breaking up, or against a compound of the film.", "known_errors": ["Against 9 binding energies of H, O and small molecules on Ru, Rh and Ir, derived from measurements, the mean absolute error was 0.33 eV (29% of the mean size) in rev-vdW-DF2, 0.49 (43%) in r²SCAN+rVV10, 0.33 (29%) in optB88-vdW and 0.29 (25%) in RPBE. In rev-vdW-DF2, all of them were too strong. RPBE's error is mostly that of NH₃ and two alkanes, which it binds too weakly or not at all. In rev-vdW-DF2, 7 differences between them of over 0.2 eV (0.61 on average) were 25% off, and 100% had the right sign. So rev-vdW-DF2 missed our pass mark (0.2 eV and 25%, with differences under 50% off and 85% right in sign). Trends between faces are barely tested. No measured case had a halogen, a precursor or a large ligand, or was on Mo or a compound.", "Against the 7 densest layers seen in vacuum on Ru and Rh, the mean absolute error was 0.10 of a layer (17% of the mean size) in rev-vdW-DF2, 0.14 (23%) in r²SCAN+rVV10, 0.10 (17%) in optB88-vdW and 0.08 (14%) in RPBE. Ours end where one more molecule binds by under 30 kT, partly at assumed temperatures, and Cl's and Br's were 56% and 31% too dense in rev-vdW-DF2, though slow sticking may limit the measured ones. Against 2 measured falls of binding with coverage on Ru, the mean absolute error was 0.18 eV (41% of the mean size) in rev-vdW-DF2, 0.15 (34%) in r²SCAN+rVV10, 0.18 (40%) in optB88-vdW and 0.07 (16%) in RPBE. So rev-vdW-DF2 met our pass mark (20% in the layers, and 0.2 eV and 50% in the falls). No measured case was of a large ligand, or on Mo or a compound.", "For 42 random fragments and faces, a search twice as long from another seed differed by 0.010 eV a copy on average over 216 counts (4% of their mean change with coverage), and 0.24 at worst, where no atom of the slab had moved by over 0.8 Å. Where one had, it was 0.037 eV a copy on average over 69 counts (11% of their mean change with coverage), and 0.23 at worst.", "In 54 random cases with no spin in the narrower cells, VASP's r²SCAN+rVV10 gave the changes in a copy's mean energy with coverage within 0.011 eV of this program's on average (2.4% of their mean size), and 0.05 eV at worst."], "search": "At each count the learned potential PET-MAD began 80 to 128 relaxations, of ordered and random arrangements and of changes to the lowest. Another learned potential also ranked the lowest, with short anneals. DFT relaxed up to 4 of each count, and a lower one may exist.", "reaction": "2 CH4(g) → CH3C* + 2.5 H2(g)", "how_to_read": "A further copy's energy is the mean for those added since the row before. Structures have z from the clean slab's highest atom, and leave out H. Distances between copies leave out H. Only the last listed copy vibrates, with everything else still, and it needn't be a typical one.", "clean_face_in_rev-vdW-DF2": {"sides_Å": [[11.2, 0.0], [-5.6, 10.31]], "repeats_of_its_smallest_cell": 4, "work_function_eV": 5.01, "highest_atoms_Å": "Si 0.46 4.22 -1.63; Si 6.07 4.22 -1.63; Si 0.46 9.38 -1.63; Si 6.07 9.37 -1.63; Si 2.33 1.64 -1.63; Si 7.93 1.64 -1.63; Si 2.33 6.80 -1.62; Si -3.27 6.80 -1.63; Ni 4.52 2.54 -1.64; Ni -1.08 2.54 -1.64; Ni 4.52 7.70 -1.64; Ni -1.08 7.70 -1.64; Ni 3.88 5.13 -1.64; Ni -1.72 5.12 -1.64; Ni 3.88 10.28 -1.64; Ni -1.72 10.28 -1.65; Si 5.20 0.91 -0.01; Si -0.39 0.91 -0.01; Si 5.21 6.07 -0.01; Si -0.39 6.07 -0.01; Si 3.19 3.49 0.00; Si 8.79 3.49 0.00; Si 3.19 8.65 0.00; Si -2.41 8.65 0.00; Ni 1.06 2.65 -0.09; Ni 6.66 2.65 -0.09; Ni 1.06 7.81 -0.09; Ni 6.66 7.81 -0.09; Ni 1.74 0.07 -0.09; Ni 7.34 0.07 -0.09; Ni 1.74 5.23 -0.09; Ni 7.34 5.23 -0.09"}, "layers": [{"copies": 1, "per_nm²": 0.9, "each_further_copy_eV": {"rev-vdW-DF2": 1.44, "r²SCAN+rVV10": 1.53, "optB88-vdW": 1.42, "RPBE": 2.07, "range": "0.65 eV, 40% of their mean size (0.11 eV without RPBE)", "signs": "agree"}, "in_rev-vdW-DF2": {"copies_by_their_bonds": {"C to 1 Ni and 2 Si": 1}, "bonds_to_the_slab_Å": {"C–Ni": "2.15", "C–Si": "1.86 to 1.90"}, "mean_bader_charge_e": -1.45, "work_function_eV": 4.79, "largest_move_of_a_slab_atom_Å": 0.2, "the_last_copy's_wavenumbers_cm-1": "121 179 190 321 368 600 969 1031 1034 1342 1417 1423 2902 2956 2983", "structure_Å": "C -0.91 2.50 1.00; C -0.59 2.82 2.45"}}, {"copies": 2, "per_nm²": 1.7, "each_further_copy_eV": {"rev-vdW-DF2": 1.46, "r²SCAN+rVV10": 1.54, "optB88-vdW": 1.44, "RPBE": 2.09, "range": "0.65 eV, 40% of their mean size (0.10 eV without RPBE)", "signs": "agree"}, "mean_of_all_copies_eV": {"rev-vdW-DF2": 1.45, "r²SCAN+rVV10": 1.53, "optB88-vdW": 1.43, "RPBE": 2.08}, "in_rev-vdW-DF2": {"copies_by_their_bonds": {"C to 1 Ni and 2 Si": 2}, "bonds_to_the_slab_Å": {"C–Ni": "2.15 to 2.16", "C–Si": "1.86 to 1.90"}, "to_the_nearest_other_copy_Å": "5.12", "mean_bader_charge_e": -1.45, "work_function_eV": 4.58, "largest_move_of_a_slab_atom_Å": 0.22, "the_last_copy's_wavenumbers_cm-1": "119 177 194 320 365 599 968 1031 1032 1341 1416 1422 2896 2952 2977", "structure_Å": "C 4.69 7.64 1.00; C 4.99 7.96 2.46; C -0.94 2.53 1.00; C -0.59 2.87 2.44"}}, {"copies": 4, "per_nm²": 3.5, "each_further_copy_eV": {"rev-vdW-DF2": 1.58, "r²SCAN+rVV10": 1.71, "optB88-vdW": 1.54, "RPBE": 2.2, "range": "0.66 eV, 38% of their mean size (0.17 eV without RPBE)", "signs": "agree"}, "mean_of_all_copies_eV": {"rev-vdW-DF2": 1.52, "r²SCAN+rVV10": 1.62, "optB88-vdW": 1.48, "RPBE": 2.14}, "in_rev-vdW-DF2": {"copies_by_their_bonds": {"C to 1 Ni and 2 Si": 4}, "bonds_to_the_slab_Å": {"C–Ni": "2.21", "C–Si": "1.86 to 1.92"}, "to_the_nearest_other_copy_Å": "4.96 to 4.97", "mean_bader_charge_e": -1.44, "work_function_eV": 4.19, "largest_move_of_a_slab_atom_Å": 0.17, "the_last_copy's_wavenumbers_cm-1": "114 177 184 307 349 587 960 1025 1030 1337 1411 1417 2885 2934 2966", "structure_Å": "C -0.95 2.52 0.95; C -0.59 2.93 2.37; C 4.65 7.68 0.96; C 5.00 8.08 2.38; C 4.65 2.52 0.96; C 5.01 2.92 2.37; C -0.95 7.68 0.95; C -0.59 8.09 2.37"}}, {"copies": 6, "per_nm²": 5.2, "mean_of_all_copies_eV": {"rev-vdW-DF2": 1.71, "r²SCAN+rVV10": 1.84, "optB88-vdW": 1.68, "RPBE": 2.39}, "in_rev-vdW-DF2": {"copies_by_their_bonds": {"C to 1 Ni and 2 Si": 4, "C to 2 Ni and 1 Si": 1, "C to 2 Ni and 2 Si": 1}, "bonds_to_the_slab_Å": {"C–Ni": "1.91 to 2.35", "C–Si": "1.82 to 1.95"}, "to_the_nearest_other_copy_Å": "3.05 to 3.81", "mean_bader_charge_e": -1.41, "work_function_eV": 3.97, "largest_move_of_a_slab_atom_Å": 0.91, "the_last_copy_is_bonded": "C to 1 Ni and 2 Si", "the_last_copy's_wavenumbers_cm-1": "121 172 230 296 356 679 961 1020 1046 1334 1413 1425 2883 2944 2976", "structure_Å": "C 4.68 2.50 0.97; C 4.93 2.78 2.44; C -1.02 7.64 1.03; C -0.81 7.99 2.49; C -0.87 2.60 0.86; C -0.43 3.11 2.24; C 6.02 6.12 0.96; C 6.39 6.31 2.42; C 2.75 6.91 1.10; C 2.65 6.82 2.62; C 9.23 -0.24 1.08; C 8.73 0.12 2.48"}}, {"copies": 8, "per_nm²": 6.9, "mean_of_all_copies_eV": {"rev-vdW-DF2": 1.89, "r²SCAN+rVV10": 2.04, "optB88-vdW": 1.85, "RPBE": 2.59}, "in_rev-vdW-DF2": {"copies_by_their_bonds": {"C to 2 Ni and 1 Si": 3, "C to 1 Ni and 2 Si": 3, "C to 2 Ni and 2 Si": 1, "C to 2 Si": 1}, "bonds_to_the_slab_Å": {"C–Ni": "1.91 to 2.23", "C–Si": "1.84 to 1.97"}, "to_the_nearest_other_copy_Å": "3.16 to 3.45", "mean_bader_charge_e": -1.31, "work_function_eV": 3.89, "largest_move_of_a_slab_atom_Å": 0.92, "the_last_copy_is_bonded": "C to 1 Ni and 2 Si", "the_last_copy's_wavenumbers_cm-1": "140 174 238 331 392 495 973 1003 1039 1341 1419 1433 2927 2974 3009", "structure_Å": "C 2.77 1.76 1.13; C 2.58 1.56 2.63; C 7.98 3.62 1.04; C 7.77 3.68 2.54; C 3.53 5.02 1.17; C 3.46 5.18 2.68; C 3.84 10.15 1.14; C 3.84 10.21 2.65; C -0.94 7.66 1.01; C -0.78 7.88 2.52; C 6.02 0.98 1.03; C 6.15 0.94 2.54; C 6.38 6.39 1.10; C 6.67 6.78 2.52; C 0.00 4.45 1.13; C 0.09 4.47 2.65"}}, {"copies": 9, "per_nm²": 7.8, "mean_of_all_copies_eV": {"rev-vdW-DF2": 1.99, "r²SCAN+rVV10": 2.14, "optB88-vdW": 1.95, "RPBE": 2.73}, "in_rev-vdW-DF2": {"copies_by_their_bonds": {"C to 2 Ni and 1 Si": 4, "C to 1 Ni and 2 Si": 3, "C to 2 Ni and 2 Si": 1, "C to 2 Si": 1}, "bonds_to_the_slab_Å": {"C–Ni": "1.88 to 2.25", "C–Si": "1.81 to 1.95"}, "to_the_nearest_other_copy_Å": "3.02 to 3.31", "mean_bader_charge_e": -1.29, "work_function_eV": 3.79, "largest_move_of_a_slab_atom_Å": 0.91, "the_last_copy_is_bonded": "C to 2 Ni and 1 Si", "the_last_copy's_wavenumbers_cm-1": "186 213 261 312 364 644 929 1010 1034 1322 1411 1423 2919 2971 2999", "structure_Å": "C 2.78 1.82 1.10; C 2.57 1.61 2.60; C 7.98 3.58 1.03; C 7.84 3.65 2.53; C 3.53 5.02 1.24; C 3.59 4.97 2.76; C 4.60 10.23 1.35; C 4.66 10.47 2.83; C -1.12 7.64 1.06; C -1.10 7.94 2.54; C 5.98 1.00 1.07; C 6.11 1.06 2.57; C 6.38 6.32 1.09; C 6.69 6.66 2.52; C -0.03 4.48 1.11; C 0.06 4.47 2.63; C 2.12 8.54 1.04; C 2.07 8.27 2.53"}}, {"copies": 10, "per_nm²": 8.7, "mean_of_all_copies_eV": {"rev-vdW-DF2": 2.1, "r²SCAN+rVV10": 2.26, "optB88-vdW": 2.06, "RPBE": 2.88}, "in_rev-vdW-DF2": {"copies_by_their_bonds": {"C to 2 Ni and 1 Si": 4, "C to 1 Ni and 2 Si": 3, "C to 2 Ni and 2 Si": 2, "C to 2 Si": 1}, "bonds_to_the_slab_Å": {"C–Ni": "1.92 to 2.28", "C–Si": "1.80 to 2.00"}, "to_the_nearest_other_copy_Å": "2.89 to 3.27", "mean_bader_charge_e": -1.29, "work_function_eV": 3.79, "largest_move_of_a_slab_atom_Å": 1.14, "the_last_copy_is_bonded": "C to 1 Ni and 2 Si", "the_last_copy's_wavenumbers_cm-1": "212 248 323 373 403 589 956 1012 1034 1330 1419 1439 2904 2978 3011", "structure_Å": "C -0.67 7.50 1.22; C -0.64 7.47 2.74; C 9.45 0.05 1.12; C 9.61 0.18 2.62; C 6.05 0.99 1.05; C 6.16 0.87 2.56; C 3.61 4.55 1.47; C 3.69 4.49 2.99; C 0.01 4.30 1.10; C 0.04 4.20 2.62; C 6.04 6.30 0.93; C 6.35 6.23 2.40; C -3.44 8.93 1.11; C -3.50 8.97 2.60; C 2.65 1.57 1.08; C 2.38 1.68 2.57; C 7.98 3.56 1.01; C 7.86 3.54 2.52; C 2.91 7.33 1.11; C 2.68 7.50 2.60"}}, {"copies": 11, "per_nm²": 9.5, "mean_of_all_copies_eV": {"rev-vdW-DF2": 2.27, "r²SCAN+rVV10": 2.44, "optB88-vdW": 2.23, "RPBE": 3.11}, "in_rev-vdW-DF2": {"copies_by_their_bonds": {"C to 1 Ni and 2 Si": 5, "C to 2 Ni and 1 Si": 5, "C to 2 Ni and 2 Si": 1}, "bonds_to_the_slab_Å": {"C–Ni": "1.92 to 2.26", "C–Si": "1.82 to 1.98"}, "to_the_nearest_other_copy_Å": "2.47 to 3.17", "mean_bader_charge_e": -1.26, "work_function_eV": 3.74, "largest_move_of_a_slab_atom_Å": 1.21, "the_last_copy_is_bonded": "C to 1 Ni and 2 Si", "the_last_copy's_wavenumbers_cm-1": "207 275 325 418 428 662 945 1022 1045 1333 1427 1447 2933 2974 3087", "structure_Å": "C 5.10 1.89 1.34; C 5.27 1.99 2.85; C -3.46 6.89 1.21; C -3.54 7.04 2.71; C 4.57 7.85 1.02; C 4.38 8.16 2.50; C -2.09 4.84 1.18; C -1.94 4.64 2.68; C 2.42 3.59 0.88; C 2.14 3.57 2.37; C 8.39 1.67 1.06; C 8.50 1.55 2.57; C 0.65 6.39 1.09; C 0.78 6.31 2.59; C -2.25 9.72 1.39; C -2.44 9.87 2.88; C 0.41 0.98 0.96; C 0.48 0.99 2.46; C 0.75 9.42 1.19; C 1.03 9.30 2.67; C 5.25 4.79 1.25; C 5.29 4.99 2.76"}}, {"copies": 13, "per_nm²": 11.3, "mean_of_all_copies_eV": {"rev-vdW-DF2": 2.66, "r²SCAN+rVV10": 2.82, "optB88-vdW": 2.63, "RPBE": 3.59}, "in_rev-vdW-DF2": {"copies_by_their_bonds": {"C to 2 Ni and 1 Si": 5, "C to 1 Ni and 2 Si": 5, "C to 2 Ni and 2 Si": 3}, "bonds_to_the_slab_Å": {"C–Ni": "1.85 to 2.33", "C–Si": "1.81 to 2.13"}, "to_the_nearest_other_copy_Å": "2.71 to 3.05", "mean_bader_charge_e": -1.26, "work_function_eV": 3.53, "largest_move_of_a_slab_atom_Å": 1.4, "the_last_copy_is_bonded": "C to 2 Ni and 2 Si", "the_last_copy's_wavenumbers_cm-1": "326 345 377 413 532 550 969 991 1058 1327 1467 1471 2994 3061 3125", "structure_Å": "C 0.82 9.44 1.40; C 1.14 9.24 2.85; C 4.96 4.88 1.32; C 4.76 5.11 2.81; C 7.74 4.09 1.48; C 7.70 4.28 2.96; C 2.48 3.15 1.03; C 2.41 3.24 2.54; C -0.64 7.12 1.21; C -0.70 7.06 2.73; C 1.50 5.93 0.05; C 2.00 6.15 1.46; C 4.50 7.86 0.94; C 4.27 8.13 2.41; C -0.45 3.87 1.30; C -0.38 3.89 2.83; C 0.32 0.79 1.04; C 0.38 0.55 2.52; C -3.60 7.05 1.16; C -3.84 7.35 2.62; C 5.29 1.92 1.60; C 5.42 1.86 3.11; C 3.47 -0.55 0.73; C 3.23 -0.13 2.20; C 8.45 1.50 1.07; C 8.57 1.41 2.57"}}], "denser_layers": "With 14 copies DFT's relaxations left no such layer: two copies came within bonding distance (5 starts). So the last row is where the search ended, and a real layer may saturate before or after it.", "lower_structures": ["In rev-vdW-DF2, with 11 in the cell, a start in which two copies came within bonding distance ended 0.90 eV a cell lower, so that layer is at best metastable."], "whether_the_methods_agree_on_further_copies": {"margin_eV": 0.05, "on_each_member's_sign": {"agree": 3, "disagree": 0}, "on_each_pair's_order": {"agree": 2, "disagree": 0, "too_close_to_tell": 1}}, "doubts": ["Some of these results are doubtful; see the notes after them."], "notes_on_the_results": {"doubts": ["With 6, 8, 9, 10, 11, 13 in the cell, atoms of the slab move by up to 1.4 Å, which the listed structures don't show. So those energies include a lifting of atoms or a rebuilding of the face, which wasn't searched for itself. They can lie several eV a cell above the lowest, so no further copy's energy is listed between such a row and the next."]}, "run_times": ["a search for a fragment's layers with the learned potential PET-MAD (150 atoms): 5,448 s on 16 vCPUs (AMD EPYC).", "anneals by molecular dynamics, and relaxations with a learned potential, and not DFT, 10 runs (85 to 150 atoms): 91 to 140 s each on one shared H100.", "relaxations with a learned potential, and not DFT, 10 runs (85 to 150 atoms): 1 to 4 s each on one shared H100.", "rev-vdW-DF2 relaxation of a slab in our DFT code, 41 runs (80 to 150 atoms): 40 to 625 s each on 16 vCPUs (AMD EPYC, Intel Xeon).", "rev-vdW-DF2 single point on a slab in our DFT code, with a search for lower electronic states, 11 runs (80 to 145 atoms): 25 to 708 s each on 16 vCPUs (AMD EPYC, Intel Xeon).", "r²SCAN+rVV10 single point on a slab in our DFT code, with a search for lower electronic states, 10 runs (80 to 145 atoms): 188 to 715 s each on 16 vCPUs (AMD EPYC, Intel Xeon).", "optB88-vdW single point on a slab in our DFT code, with a search for lower electronic states, 10 runs (80 to 145 atoms): 46 to 259 s each on 16 vCPUs (AMD EPYC, Intel Xeon).", "RPBE single point on a slab in our DFT code, with a search for lower electronic states, 10 runs (80 to 145 atoms): 28 to 426 s each on 16 vCPUs (AMD EPYC, Intel Xeon).", "rev-vdW-DF2 force constants of an adsorbate by finite differences in our DFT code, 9 runs (85 to 145 atoms): 396 to 1,865 s each on 16 vCPUs (AMD EPYC, Intel Xeon)."]}